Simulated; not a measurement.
{"formula": "BeGeSb2", "space_group": "I-42d", "property": "electronic permittivity and Born charges", "method": {"name": "HSE06 perturbation theory, with the ions held, on the structure from r²SCAN+rVV10", "program": "dft", "known_error": "In our tests of HSE06 on 19 crystals without moments, the electronic permittivity was typically 2% from the measured one, and at worst 35% too low."}, "notes": ["The structure's stability wasn't tested in HSE06.", "The remaining notes are on the crystal's structure and ground state.", "With spin–orbit coupling a gap in r²SCAN+rVV10 is usually too narrow, so it needn't be nearer the real one than the gap without."], "caution": "Some of these results are doubtful; see the notes after them.", "structure": {"cell": {"a": 5.845, "c": 11.744}, "sites": [["Be", "4a", 0, 0, 0], ["Ge", "4b", 0, 0, 0.5], ["Sb", "8d", 0.22, 0.25, 0.125]], "relaxed_in": "r²SCAN+rVV10", "starting_structure": "a calculated one from the Alexandria database"}, "values": {"electronic_permittivity": null, "refractive_index": null, "principal_refractive_indices": null, "birefringence": null, "reflectance_below_the_gap": null, "electronic_polarisability_Å3_per_formula_unit": null, "electronic_permittivity_tensor": null, "born_charges_e": null}, "ground_state": {"method": "r²SCAN+rVV10", "program": "dft", "energy_above_hull_meV_per_atom": 15, "magnetic_order": "none"}, "notes_on_the_results": {"notes": ["The field's first k-mesh was too coarse, so HSE06's response is from a finer one.", "The numbers that follow are only as calculated, and are too unsure to count as results. The response to a field didn't converge with the k-points of our usual mesh, nor with those of a finer one.", "Electronic permittivity ε∞, with the ions held: 12.71 in the plane of a and b and 12.41 along c, with a mean of 12.61. Well below the gap and above the vibrations, the mean gives a refractive index of 3.551, and the birefringence is 0.042, with the lower index for a field along c.", "Born charges in e, as means over directions: Be +0.35, Ge +0.90, Sb −0.62 (principal values −1.37, −0.44 and −0.05).", "Where the gap without exact exchange is narrow or closed, as it is here, HSE06's electronic permittivity can be far off.", "Spin–orbit coupling closes the gap in r²SCAN+rVV10, so these values, which leave it out, may be far off.", "The remaining notes are on the crystal's structure and ground state.", "In r²SCAN+rVV10, a gap as narrow as this crystal's is often half the real one, or less."]}, "run_times": {"this_property": ["HSE06 single point (8 atoms, 36 k-points): 15 s on 16 vCPUs (AMD EPYC).", "HSE06 DFPT permittivity and Born charges with their ground state (8 atoms, 36 k-points): 7.9 min on 16 vCPUs (AMD EPYC).", "HSE06 DFPT permittivity and Born charges with their ground state (8 atoms, 147 k-points): 45 min on 32 vCPUs (AMD EPYC).", "Together these used 26 vCPU-hours."]}}